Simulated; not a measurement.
{"formula": "K2Sc2TiS6", "space_group": "C2/m", "property": "effective masses", "method": {"name": "r²SCAN without spin–orbit coupling or phonons, as the bare bands' conductivity masses, averaged over each edge's carriers at 300 K", "program": "The DFT code and BoltzTraP2 26.3.1", "known_error": "In our tests against HSE06 with spin–orbit coupling, r²SCAN's mean masses were 8% off for the electrons of 12 semiconductors and 13% off for the holes of nine, which were mostly too light."}, "notes": ["A carrier's mass is the harmonic mean over directions.", "The distance to the next band is the least at one k-point, among the states within 0.1 eV of the edge.", "Coordinates of k are in the reciprocal axes of the conventional cell.", "The remaining notes are on the crystal's structure and ground state.", "The gap in r²SCAN is typically 20 to 30% too narrow, by our tests."], "structure": {"cell": {"a": 6.396, "b": 11.022, "c": 7.764, "beta": 106.42}, "sites": [["K", "4g", 0, 0.1699, 0], ["Sc", "4h", 0, 0.333, 0.5], ["Ti", "2c", 0, 0, 0.5], ["S", "4i", 0.2547, 0, 0.3138], ["S", "8j", 0.2243, 0.1591, 0.6874]], "relaxed_in": "r²SCAN", "starting_structure": "a calculated one from the Alexandria database"}, "values": {"electron_mass_mₑ": 1.7, "electron_masses_by_direction_mₑ": {"along b": 1.2, "at 3° from a": 1.4, "at 3° from the normal to the ab plane": 5.9}, "electron_density_of_states_mass_mₑ": 3.6, "effective_density_of_conduction_states_at_300_K_per_cm3": 1.7e+20, "conduction_bottom_at": "zone-boundary point k = (0, 1, 0)", "distance_to_the_next_conduction_band_eV": 0.07, "hole_mass_mₑ": 0.63, "hole_masses_by_direction_mₑ": {"along b": 0.4, "along a": 0.45, "normal to the ab plane": 20}, "hole_density_of_states_mass_mₑ": 1.5, "effective_density_of_valence_states_at_300_K_per_cm3": 4.7e+19, "valence_top_at": "Γ", "distance_to_the_next_valence_band_eV": 0.0}, "ground_state": {"method": "r²SCAN", "program": "dft", "energy_above_hull_meV_per_atom": 0, "magnetic_order": "none"}, "run_times": {"this_property": ["r²SCAN single point with band energies, 2 runs (11 atoms, 36 k-points): 9 s (bands at 63 k-points) and 13 s (bands at 1 k-point) on 4 vCPUs.", "r²SCAN single point with band energies, 5 runs (11 atoms, 36 k-points): from 7 s (bands at 296 k-points) to 19 s (bands at 197 k-points) on 16 vCPUs, summing to 61 s.", "BoltzTraP2, band interpolation and Boltzmann transport (11 atoms, 5 bands, 777 irreducible k-points): 24 s on 4 vCPUs (Intel Xeon).", "Together these used 19 vCPU-minutes."]}}